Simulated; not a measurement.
{"formula": "ZnGa6Al12", "space_group": "R-3", "property": "Bader charges", "method": {"name": "r²SCAN, with Bader's analysis of the density", "program": "our DFT code", "known_error": "In our tests on over 100 crystals, our DFT code's and VASP's mean charges of an element differed by 0.01 e in the median, and by about 0.3 e at most, in perchlorates, where our DFT code's match a calculation with all the electrons."}, "notes": ["A Bader charge is not an oxidation state: in a salt it's usually smaller, and in an alloy it also counts how the atoms share the space.", "Our own script averages the atoms' charges, and gives any maximum of the density on a bond between two like atoms of a non-metal or metalloid to those atoms.", "Electrons between the atoms, as in an electride, count as an atom's unless the density has a maximum there."], "values": {"mean_charges_e": {"Zn": -0.96, "Ga": -0.62, "Al": 0.39}, "mean_basin_volumes_Å3": {"Zn": 17.9, "Ga": 20.6, "Al": 15.7}}, "structure": {"cell": {"a": 13.511, "c": 6.252}, "sites": [["Zn", "3a", 0, 0, 0], ["Ga", "18f", 0.0249, 0.4125, 0.0688], ["Al", "18f", 0.0414, 0.8988, 0.3298], ["Al", "18f", 0.0724, 0.8404, 0.9158]], "relaxed_in": "r²SCAN", "starting_structure": "a calculated one from the Alexandria database"}, "ground_state": {"method": "r²SCAN", "program": "our DFT code", "energy_above_hull_meV_per_atom": 116, "magnetic_order": "none"}, "run_times": {"this_property": ["Our DFT code, r²SCAN single point with Bader charges (19 atoms, 320 k-points): 17 s on 16 vCPUs (AMD EPYC)."]}}